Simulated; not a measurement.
{"formula": "Mg4Ir2InGe", "space_group": "P-6m2", "property": "plasma frequency and Fermi velocity", "method": {"name": "r²SCAN", "program": "The DFT code and BoltzTraP2 26.3.1", "known_error": "In our tests on 28 metals, its plasma frequencies missed the measured ones by 13% in the median and were mostly too high, most of all in the magnets Fe and FeSn, at 1.7 and 2.6 times the measured."}, "notes": ["BoltzTraP2 interpolated the bands from 288 irreducible k-points. The sums over the Fermi surface are at 300 K, without spin–orbit coupling. The plasma frequency is Drude's, unscreened. All electrons are taken to have one mean free path λ, which isn't calculated. Correlations that make electrons heavier are left out."], "values": {"plasma_frequency_eV": 4.67, "rms_fermi_velocity_1e5_m_per_s": 5.02, "resistivity_times_mean_free_path_1e-16_ohm_m2": 13.2, "lowest_plasma_frequency_eV": 3.03, "highest_plasma_frequency_eV": 5.3, "resistivity_times_mean_free_path_along_best_axis_1e-16_ohm_m2": 11.3, "resistivity_times_mean_free_path_along_worst_axis_1e-16_ohm_m2": 20.0}, "structure": {"cell": {"a": 4.454, "c": 8.52}, "sites": [["Mg", "2g", 0, 0, 0.3311], ["Mg", "2h", "1/3", "2/3", 0.1714], ["Ir", "1a", 0, 0, 0], ["Ir", "1d", "1/3", "2/3", 0.5], ["In", "1e", "2/3", "1/3", 0], ["Ge", "1f", "2/3", "1/3", 0.5]], "relaxed_in": "r²SCAN", "starting_structure": "a calculated one from the Open Quantum Materials Database"}, "ground_state": {"method": "r²SCAN", "program": "dft", "energy_above_hull_meV_per_atom": 58, "magnetic_order": "none"}, "notes_on_the_results": {"notes": ["The plasma frequency is 5.30 eV in the ab plane and 3.03 along c, with a root mean square of 4.67. On their own k-mesh, these sums have 0.61 states per eV and atom at the Fermi level.", "The resistivity times λ is 11.3 × 10⁻¹⁶ Ω m² in the ab plane and 20.0 along c, with a harmonic mean of 13.2."]}, "run_times": {"this_property": ["r²SCAN single point with band energies, 2 runs (8 atoms, 405 k-points): 18 s (bands at 64 k-points) and 27 s (bands at 135 k-points) on 4 vCPUs (AMD EPYC).", "r²SCAN single point with band energies, 3 runs (8 atoms, 405 k-points): from 10 s (bands at 288 k-points) to 20 s (bands at 320 k-points) on 16 vCPUs (AMD EPYC), summing to 47 s.", "BoltzTraP2, band interpolation and Boltzmann transport, 3 runs (8 atoms, 5 bands): from 7 s (64 irreducible k-points) to 7 s (288 irreducible k-points) on 4 vCPUs (AMD EPYC), summing to 21 s.", "Together these used 17 vCPU-minutes."]}}